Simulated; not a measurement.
{"material": "amorphous Hf₀.₅Sc₀.₅O₁.₅N₀.₁₇ on monolayer MoTe₂", "family": "amorphous insulators on monolayer channels", "design": {"channel": "MoTe2", "host": "Hf", "guest": "Sc", "share": 0.5, "nitrogen": 0.1}, "what": "one cell of amorphous Hf₀.₅Sc₀.₅O₁.₅N₀.₁₇", "formula": "Hf19Sc19N7O56", "method": "Quenched from the melt with the learned potential PET-MAD, which also gave the vibrations, and relaxed with its cell in r²SCAN (our DFT code). The gap with vibrations is from one snapshot, so its difference from the gap at rest is noisy. A gap is at Γ. It passes over one filled level for every 20 anions, and up to as many empty ones that are spread over fewer than ten atoms. The optical permittivity is from r²SCAN in VASP.", "check_against_measurements": {"summary": "This method failed its check, against 20 barriers for holes by photoemission on MoS₂ and WS₂ of one or more layers. A change of insulator was 1.31 eV off (root mean square), where 0.5 was allowed and predicting no change gives 1.28. The values were 1.0 eV off, and the worst, one each of TiO₂ and ZnO, 2.5 eV. Three changes of channel on silica were 0.95 eV off, against 0.57. Six conduction edges by internal photoemission were from 0.4 eV too low to 1.4 eV too high. These figures are from before hydrogen was tethered to the anions in the melt. The channel's gap, which the barrier for electrons subtracts, is unchecked, as are the density, the permittivity and the bonds.", "properties": {}}, "caveats": ["By our own rule, a cell is partly crystallised if its cations' strongest Bragg peak is over half a perfect crystal's. Glassy ones have 0.15 to 0.4 of it, and some lie between.", "The hybrid's gaps of these glasses can miss those of real films by about 2 eV either way. Silica's is 9.9 eV against a measured 8.9 (Afanas'ev and Stesmans, 2000)."], "quench_ps": 13.8, "partly_crystallised": false, "density_g_cm3": 6.677, "optical_permittivity_zz": 4.465, "gap_ev": {"r2scan": 3.741, "hse06": 4.771, "dielectric_dependent_pbe0": 5.293, "dielectric_dependent_pbe0_with_vibrations": 5.07}, "cations": {"Hf": {"anions_around": 6.0, "median_bond_angstrom": 2.09}, "Sc": {"anions_around": 5.842, "median_bond_angstrom": 2.115}}, "largest_force_left_ev_angstrom": 0.03, "structure_from_learned_potential": {"lattice_angstrom": [[10.928, 0.0, 0.0], [0.0, 10.928, 0.0], [0.0, 0.0, 10.928]], "sites_fractional": [["O", 0.3701, 0.7011, 0.0944], ["O", 0.8657, 0.5982, 0.658], ["O", 0.3366, 0.4177, 0.7637], ["O", 0.9792, 0.0831, 0.9266], ["Sc", 0.6949, 0.6548, 0.6419], ["O", 0.3707, 0.1753, 0.8221], ["O", 0.1346, 0.8519, 0.1821], ["O", 0.5837, 0.5627, 0.7619], ["N", 0.4154, 0.9304, 0.7492], ["Hf", 0.4968, 0.0364, 0.8801], ["Hf", 0.75, 0.4292, 0.4409], ["O", 0.8081, 0.4535, 0.0497], ["O", 0.4274, 0.2018, 0.2868], ["Hf", 0.5314, 0.9075, 0.6036], ["O", 0.1369, 0.5423, 0.2901], ["O", 0.6428, 0.3129, 0.5592], ["Hf", 0.8161, 0.963, 0.5656], ["O", 0.6667, 0.0929, 0.8411], ["O", 0.3974, 0.2747, 0.5504], ["O", 0.5589, 0.6555, 0.2546], ["Sc", 0.2434, 0.5515, 0.8727], ["Sc", 0.288, 0.1867, 0.4168], ["Sc", 0.5076, 0.8189, 0.1362], ["Hf", 0.1054, 0.216, 0.9591], ["O", 0.398, 0.9414, 0.2153], ["Hf", 0.7104, 0.2361, 0.7158], ["Sc", 0.828, 0.0024, 0.8583], ["Sc", 0.5593, 0.1621, 0.4624], ["O", 0.166, 0.5513, 0.0511], ["O", 0.1527, 0.2267, 0.5448], ["Sc", 0.8539, 0.328, 0.1602], ["N", 0.5998, 0.5464, 0.5007], ["O", 0.9872, 0.0273, 0.508], ["Sc", 0.7845, 0.7317, 0.0536], ["Hf", 0.5855, 0.224, 0.1793], ["O", 0.9671, 0.0207, 0.2018], ["Hf", 0.9645, 0.6119, 0.3067], ["Hf", 0.7797, 0.0029, 0.2097], ["Sc", 0.184, 0.6556, 0.5166], ["Sc", 0.3298, 0.1037, 0.1435], ["O", 0.1864, 0.0571, 0.0328], ["Hf", 0.4355, 0.3157, 0.9389], ["N", 0.945, 0.6699, 0.139], ["O", 0.0928, 0.8268, 0.8918], ["Sc", 0.2217, 0.406, 0.1808], ["Sc", 0.5042, 0.7288, 0.8568], ["Hf", 0.0476, 0.9313, 0.0333], ["Sc", 0.9639, 0.446, 0.6927], ["N", 0.4789, 0.1442, 0.0413], ["O", 0.7585, 0.1702, 0.1162], ["O", 0.812, 0.3707, 0.7899], ["O", 0.7129, 0.8116, 0.5354], ["O", 0.5306, 0.8817, 0.9696], ["O", 0.3477, 0.5551, 0.5442], ["O", 0.918, 0.4207, 0.3155], ["O", 0.8604, 0.1169, 0.7018], ["N", 0.1023, 0.2737, 0.781], ["O", 0.1628, 0.0217, 0.7184], ["O", 0.6119, 0.6433, 0.0013], ["O", 0.0557, 0.5427, 0.831], ["Sc", 0.0544, 0.3617, 0.4355], ["Hf", 0.4437, 0.5937, 0.3948], ["O", 0.5713, 0.3755, 0.0621], ["O", 0.5735, 0.3279, 0.8084], ["Sc", 0.6977, 0.483, 0.9012], ["O", 0.8425, 0.6389, 0.9031], ["O", 0.8702, 0.8793, 0.7244], ["Sc", 0.9663, 0.7178, 0.7752], ["O", 0.4235, 0.0336, 0.4826], ["O", 0.1772, 0.2864, 0.3097], ["O", 0.836, 0.9154, 0.3729], ["O", 0.382, 0.4818, 0.2557], ["O", 0.112, 0.728, 0.6664], ["O", 0.0851, 0.4962, 0.5459], ["O", 0.0214, 0.3364, 0.0691], ["O", 0.2819, 0.8293, 0.5528], ["O", 0.2984, 0.7141, 0.3425], ["O", 0.3241, 0.7015, 0.8191], ["O", 0.385, 0.4876, 0.9772], ["Hf", 0.2381, 0.8533, 0.7345], ["Hf", 0.0354, 0.9337, 0.3493], ["O", 0.6135, 0.7959, 0.7317], ["O", 0.6855, 0.3451, 0.2953], ["O", 0.5061, 0.8006, 0.4366], ["N", 0.6889, 0.8438, 0.1908], ["Hf", 0.6827, 0.758, 0.3583], ["O", 0.2023, 0.0211, 0.3623], ["Hf", 0.277, 0.2641, 0.6962], ["Hf", 0.2098, 0.6863, 0.1759], ["Sc", 0.4933, 0.4488, 0.6367], ["Hf", 0.3412, 0.8959, 0.3883], ["N", 0.6514, 0.055, 0.5876], ["O", 0.268, 0.2804, 0.0448], ["O", 0.8527, 0.9029, 0.014], ["O", 0.0457, 0.7547, 0.3997], ["Hf", 0.0405, 0.1319, 0.6623], ["O", 0.7956, 0.6138, 0.3812], ["O", 0.6503, 0.0941, 0.3109], ["Sc", 0.4937, 0.544, 0.1122], ["Sc", 0.9754, 0.5329, 0.0031], ["O", 0.8928, 0.3406, 0.5428]]}, "structure_after_r2scan": {"lattice_angstrom": [[10.962, 0.163, -0.128], [0.163, 10.861, -0.021], [-0.128, -0.021, 10.948]], "sites_fractional": [["O", 0.3652, 0.7028, 0.1], ["O", 0.8687, 0.5972, 0.6574], ["O", 0.3305, 0.4264, 0.7632], ["O", 0.9768, 0.0904, 0.9378], ["Sc", 0.6961, 0.6539, 0.6435], ["O", 0.3578, 0.18, 0.824], ["O", 0.1354, 0.8528, 0.1914], ["O", 0.5864, 0.5604, 0.7634], ["N", 0.4117, 0.948, 0.7345], ["Hf", 0.4967, 0.0403, 0.8749], ["Hf", 0.7542, 0.4265, 0.4401], ["O", 0.813, 0.4505, 0.0508], ["O", 0.4302, 0.2061, 0.2835], ["Hf", 0.5303, 0.9103, 0.599], ["O", 0.1366, 0.5376, 0.2925], ["O", 0.649, 0.3092, 0.5531], ["Hf", 0.815, 0.9598, 0.5672], ["O", 0.6684, 0.0881, 0.8418], ["O", 0.3986, 0.2729, 0.5518], ["O", 0.5603, 0.6549, 0.2549], ["Sc", 0.2411, 0.5642, 0.8736], ["Sc", 0.2913, 0.1807, 0.4177], ["Sc", 0.5039, 0.8206, 0.1304], ["Hf", 0.1098, 0.216, 0.955], ["O", 0.3959, 0.9439, 0.2147], ["Hf", 0.7057, 0.231, 0.7144], ["Sc", 0.8334, 0.0027, 0.8609], ["Sc", 0.5598, 0.1641, 0.4571], ["O", 0.1678, 0.5493, 0.0528], ["O", 0.1568, 0.2208, 0.5428], ["Sc", 0.8616, 0.3221, 0.1598], ["N", 0.6042, 0.5436, 0.5036], ["O", 0.9815, 0.0262, 0.5082], ["Sc", 0.7844, 0.7357, 0.0536], ["Hf", 0.589, 0.2293, 0.1769], ["O", 0.965, 0.0235, 0.2091], ["Hf", 0.9634, 0.6098, 0.3095], ["Hf", 0.7793, 0.0006, 0.2074], ["Sc", 0.1857, 0.652, 0.5202], ["Sc", 0.3376, 0.1103, 0.1382], ["O", 0.1899, 0.0563, 0.0344], ["Hf", 0.4338, 0.3224, 0.9335], ["N", 0.944, 0.6692, 0.1429], ["O", 0.0733, 0.8154, 0.9132], ["Sc", 0.2254, 0.4035, 0.1836], ["Sc", 0.5065, 0.7209, 0.8556], ["Hf", 0.0475, 0.9379, 0.0427], ["Sc", 0.9662, 0.4414, 0.6943], ["N", 0.4835, 0.148, 0.0372], ["O", 0.759, 0.1717, 0.117], ["O", 0.8063, 0.37, 0.7848], ["O", 0.7115, 0.8111, 0.5357], ["O", 0.5177, 0.8824, 0.9628], ["O", 0.3548, 0.5541, 0.5428], ["O", 0.9205, 0.4175, 0.3156], ["O", 0.8609, 0.1144, 0.7031], ["N", 0.0981, 0.2766, 0.7755], ["O", 0.1399, 0.0125, 0.73], ["O", 0.6119, 0.6471, 0.0045], ["O", 0.0547, 0.5406, 0.8348], ["Sc", 0.0605, 0.36, 0.4348], ["Hf", 0.4484, 0.5948, 0.3943], ["O", 0.5729, 0.3781, 0.0559], ["O", 0.5623, 0.3194, 0.796], ["Sc", 0.7066, 0.4868, 0.9023], ["O", 0.8386, 0.6355, 0.9035], ["O", 0.8653, 0.8746, 0.7273], ["Sc", 0.9703, 0.7158, 0.7783], ["O", 0.4257, 0.0317, 0.4705], ["O", 0.18, 0.2823, 0.308], ["O", 0.8343, 0.9086, 0.3721], ["O", 0.3846, 0.484, 0.2522], ["O", 0.119, 0.7241, 0.6743], ["O", 0.0922, 0.4916, 0.5509], ["O", 0.0266, 0.3356, 0.0681], ["O", 0.2805, 0.8292, 0.5492], ["O", 0.2957, 0.7101, 0.3454], ["O", 0.3255, 0.7138, 0.8233], ["O", 0.389, 0.4986, 0.9706], ["Hf", 0.2456, 0.8593, 0.7245], ["Hf", 0.0334, 0.9308, 0.3544], ["O", 0.6063, 0.7945, 0.7303], ["O", 0.6868, 0.3508, 0.2923], ["O", 0.5039, 0.7958, 0.4353], ["N", 0.6844, 0.8436, 0.1891], ["Hf", 0.6818, 0.759, 0.3571], ["O", 0.1966, 0.0184, 0.3718], ["Hf", 0.2731, 0.274, 0.693], ["Hf", 0.2079, 0.6836, 0.1791], ["Sc", 0.4959, 0.447, 0.6357], ["Hf", 0.3375, 0.8931, 0.3814], ["N", 0.6502, 0.0554, 0.5877], ["O", 0.2716, 0.2859, 0.0412], ["O", 0.8482, 0.9107, 0.0238], ["O", 0.0459, 0.7498, 0.4046], ["Hf", 0.036, 0.1359, 0.6564], ["O", 0.7949, 0.6117, 0.3807], ["O", 0.6539, 0.0971, 0.3093], ["Sc", 0.4954, 0.5457, 0.1125], ["Sc", 0.9782, 0.5309, 0.0064], ["O", 0.904, 0.3347, 0.5412]]}, "run_times": ["r²SCAN and HSE06 on the channel in our DFT code, 2 runs (3 to 12 atoms): 17 to 235 s each on 16 vCPUs (AMD EPYC, Intel Xeon).", "melt, quench and vibrations of the glass with PET-MAD, 6 runs (101 atoms): 1,598 to 2,360 s each on 4 vCPUs (AMD EPYC).", "r²SCAN relaxation of the glass in our DFT code, 6 runs (101 atoms): 128 to 354 s each on 16 vCPUs (AMD EPYC, Intel Xeon).", "levels of the glass in our DFT code, once with HSE06 and twice with dielectric-dependent PBE0, 6 runs (101 atoms): 364 to 923 s each on 16 vCPUs (AMD EPYC, Intel Xeon).", "melt and quench of the film with PET-MAD, 16 runs (156 atoms): 2,751 to 3,419 s each on 4 vCPUs (AMD EPYC).", "relaxation of the sheet on the film with PET-MAD and D3, 16 runs (192 atoms): 539 to 906 s each on 4 vCPUs (AMD EPYC).", "r²SCAN+rVV10 relaxation of the stack in our DFT code, 16 runs (192 atoms): 168 to 335 s each on 16 vCPUs (AMD EPYC, Intel Xeon)."]}